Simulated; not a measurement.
{"formula": "MnFeSn4", "space_group": "I422", "property": "Bader charges", "method": {"name": "r²SCAN, with Bader's analysis of the density", "program": "our DFT code", "known_error": "In our tests on over 100 crystals, our DFT code's and VASP's mean charges of an element differed by 0.01 e in the median, and by about 0.3 e at most, in perchlorates, where our DFT code's match a calculation with all the electrons."}, "notes": ["A Bader charge is not an oxidation state: in a salt it's usually smaller, and in an alloy it also counts how the atoms share the space.", "Our own script averages the atoms' charges, and gives any maximum of the density on a bond between two like atoms of a non-metal or metalloid to those atoms.", "Electrons between the atoms, as in an electride, count as an atom's unless the density has a maximum there.", "The values leave out spin–orbit coupling.", "The remaining notes are on the crystal's structure and ground state.", "r²SCAN puts the magnetic metals Cr, Fe and Co too low in energy beside many of their compounds, so one that has been made can seem unstable, most of all where that element is among its competing phases. r²SCAN puts grey tin, the reference for Sn, about 0.1 eV per atom too far below white tin, the metal (against the real difference in Mehl et al., arXiv:2010.07168). So a metal's formation energy can be about 0.1 eV too high for each Sn atom, as our fit to measured intermetallics also finds, with a wide scatter. That changes its energy above the hull only where elemental Sn is a competing phase.", "r²SCAN can give a metal moments that are too large, or that the real one lacks, and can choose the wrong order."], "caution": "The crystal's structure or ground state is in some doubt; see the notes after the results.", "structure": {"cell": {"a": 6.663, "c": 5.406}, "sites": [["Mn", "2a", 0, 0, 0], ["Fe", "2b", 0, 0, 0.5], ["Sn", "8j", 0.3385, 0.8385, 0.25]], "relaxed_in": "r²SCAN", "starting_structure": "a calculated one from the Materials Project"}, "values": {"mean_charges_e": {"Mn": 0.28, "Fe": -0.03, "Sn": -0.06}, "mean_basin_volumes_Å3": {"Mn": 13.5, "Fe": 14.3, "Sn": 23.0}}, "ground_state": {"method": "r²SCAN", "program": "our DFT code", "energy_above_hull_meV_per_atom": 88, "magnetic_order": "antiferromagnetic"}, "notes_on_the_results": {"notes": ["The remaining notes are on the crystal's structure and ground state.", "In its magnetic order, a distortion strains the crystal by up to 0.2% and shifts atoms by up to 0.01 Å, which is averaged out in the structure that is given."]}, "run_times": {"this_property": ["Our DFT code, r²SCAN single point with Bader charges (12 atoms, 384 k-points, spin-polarised): 41 s on 16 vCPUs (AMD EPYC)."]}}